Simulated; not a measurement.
{"formula": "Sc6AgZn3", "space_group": "P2_1/m", "property": "electric field gradients and quadrupole couplings", "method": {"name": "r²SCAN", "program": "dft", "known_error": "In our tests on 74 crystals, 83 quadrupole couplings of various elements lay typically 10% from the measured ones, and within 25% four times in five, though small ones can be far off."}, "notes": ["The gradients are for atoms at rest. Vzz is the tensor's principal value of largest size. A coupling is the size of eQVzz/h, for the isotope's tabulated quadrupole moment Q (Stone, IAEA, INDC(NDS)-0833, 2021). A site's number counts its element's sites in the structure's order."], "caution": "Some of these results are doubtful; see the notes after them.", "structure": {"cell": {"a": 8.483, "b": 4.724, "c": 10.532, "beta": 108.04}, "sites": [["Sc", "2e", 0.0262, 0.25, 0.4032], ["Sc", "2e", 0.2445, 0.25, 0.0044], ["Sc", "2e", 0.3732, 0.25, 0.3363], ["Sc", "2e", 0.3795, 0.25, 0.617], ["Sc", "2e", 0.6548, 0.25, 0.1791], ["Sc", "2e", 0.8532, 0.25, 0.8196], ["Ag", "2e", 0.5575, 0.25, 0.8813], ["Zn", "2e", 0.1248, 0.25, 0.7237], ["Zn", "2e", 0.7282, 0.25, 0.5278], ["Zn", "2e", 0.9663, 0.25, 0.1191]], "relaxed_in": "r²SCAN", "starting_structure": "a calculated one from the Alexandria database"}, "values": {"sites": {"Sc1": {"Vzz_1e21_V_per_m2": -1.17, "asymmetry": 0.36, "Vzz_axis": "at 63° to its shortest bond (to Zn)", "isotope": "45Sc", "quadrupole_coupling_size_MHz": 6.23, "highest_NQR_line_MHz": 1.32}, "Sc2": {"Vzz_1e21_V_per_m2": -1.14, "asymmetry": 0.6, "Vzz_axis": "at 25° to its shortest bond (to Zn)", "isotope": "45Sc", "quadrupole_coupling_size_MHz": 6.06, "highest_NQR_line_MHz": 1.25}, "Sc3": {"Vzz_1e21_V_per_m2": -2.2, "asymmetry": 0.5, "Vzz_axis": "towards a neighbouring Sc", "isotope": "45Sc", "quadrupole_coupling_size_MHz": 11.7, "highest_NQR_line_MHz": 2.44}, "Sc4": {"Vzz_1e21_V_per_m2": -1.2, "asymmetry": 0.04, "Vzz_axis": "at 18° to its shortest bond (to Ag)", "isotope": "45Sc", "quadrupole_coupling_size_MHz": 6.36, "highest_NQR_line_MHz": 1.36}, "Sc5": {"Vzz_1e21_V_per_m2": 1.38, "asymmetry": 0.71, "Vzz_axis": "at 89° to its shortest bond (to Zn)", "isotope": "45Sc", "quadrupole_coupling_size_MHz": 7.34, "highest_NQR_line_MHz": 1.49}, "Sc6": {"Vzz_1e21_V_per_m2": -1.35, "asymmetry": 0.32, "Vzz_axis": "along its bonds to Ag and Zn", "isotope": "45Sc", "quadrupole_coupling_size_MHz": 7.2, "highest_NQR_line_MHz": 1.53}, "Ag": {"Vzz_1e21_V_per_m2": 3.82, "asymmetry": 0.6}, "Zn1": {"Vzz_1e21_V_per_m2": 2.73, "asymmetry": 0.46, "isotope": "67Zn", "quadrupole_coupling_size_MHz": 8.06, "highest_NQR_line_MHz": 2.33}, "Zn2": {"Vzz_1e21_V_per_m2": -2.91, "asymmetry": 0.59, "isotope": "67Zn", "quadrupole_coupling_size_MHz": 8.58, "highest_NQR_line_MHz": 2.43}, "Zn3": {"Vzz_1e21_V_per_m2": -1.71, "asymmetry": 0.65, "isotope": "67Zn", "quadrupole_coupling_size_MHz": 5.05, "highest_NQR_line_MHz": 1.42}}}, "ground_state": {"method": "r²SCAN", "program": "dft", "energy_above_hull_meV_per_atom": 64, "magnetic_order": "none"}, "notes_on_the_results": {"notes": ["At Ag, Zn1, Zn2 and Zn3, a coarser mesh of k-points may change the gradient by up to a quarter, or by 0.04 × 10²¹ V/m² where it is small."]}, "run_times": {"this_property": ["r²SCAN single point with electric field gradients, 2 runs (20 atoms): 33 s (240 k-points) and 86 s (432 k-points) on 16 vCPUs (Intel Xeon)."]}}